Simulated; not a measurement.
{"material": "amorphous Si₈₀B₂₀ oxynitride with 29% N", "nominal_atomic_percent": {"B": 7.52, "N": 18.1, "O": 44.3, "Si": 30.08}, "how_its_cells_were_made": "The learned potential PET-MAD-S 1.6 cooled 6 melts of about 102 atoms (starting temperature 4300 to 4500 K) at 120 K/ps, with its pressure corrected to DFT's, to 45% of their starting temperature, and then to 300 K in a few ps. VASP, in r²SCAN+rVV10 without spin, then relaxed each glass's atoms and volume at 0 K. Springs kept the hot anions from pairing. So fast a quench leaves more disorder than a real glass has, and the composition may really crystallise or unmix.", "caution": "Some of these results are doubtful; see the notes after them.", "cell": "Number 4 of 6. One cell's values scatter about the glass's.", "atoms_in_the_cell": {"B": 8, "N": 18, "O": 45, "Si": 30}, "structure": {"method": "A learned potential's quench, last relaxed in r²SCAN+rVV10 by our DFT code.", "cubic_cell_side_angstrom": 11.133, "positions_angstrom": {"B": [[8.43, 4.04, 4.02], [5.84, 5.89, 0.33], [8.25, 3.75, 8.79], [0.79, 1.29, 0.98], [8.87, 10.14, 1.06], [10.72, 11.03, 5.77], [2.09, 0.64, 5.66], [10.8, 1.89, 2.95]], "N": [[6.03, 1.62, 6.38], [9.65, 9.79, 8.25], [9.83, 0.9, 6.48], [6.71, 4.9, 0.82], [7.44, 9.31, 4.44], [10.66, 2.29, 4.24], [2.56, 7.04, 3.24], [1.81, 0.86, 0.37], [8.94, 7.33, 3.49], [9.57, 4.71, 3.47], [8.6, 3.41, 5.37], [2.99, 10.04, 10.03], [0.99, 10.92, 6.18], [10.97, 4.56, 5.98], [5.29, 0.01, 4.16], [8.89, 10.43, 2.29], [8.0, 0.9, 4.38], [10.86, 1.69, 1.68]], "O": [[1.52, 7.8, 9.52], [0.75, 8.33, 7.06], [6.85, 6.77, 5.3], [3.37, 9.77, 2.85], [2.58, 1.48, 9.03], [5.95, 6.31, 7.82], [5.94, 9.99, 6.45], [8.34, 5.5, 6.96], [7.56, 0.35, 8.06], [2.94, 1.37, 6.43], [4.99, 8.46, 8.94], [1.83, 8.31, 0.88], [8.92, 8.04, 6.26], [2.24, 8.85, 5.05], [7.63, 8.09, 8.64], [1.9, 3.48, 7.41], [5.99, 2.29, 1.62], [4.76, 8.44, 4.52], [8.47, 3.28, 1.08], [4.43, 3.02, 7.92], [3.1, 9.54, 7.36], [1.22, 5.88, 7.9], [3.78, 3.5, 0.79], [4.58, 6.04, 0.84], [9.86, 0.77, 9.37], [6.01, 4.36, 6.21], [9.33, 3.41, 7.98], [8.89, 9.92, 10.91], [7.24, 3.74, 3.39], [6.97, 3.33, 8.46], [3.76, 1.33, 2.36], [4.4, 1.14, 10.93], [0.07, 6.76, 2.22], [1.16, 4.53, 3.61], [2.49, 5.37, 5.59], [6.27, 6.72, 10.44], [3.67, 4.71, 3.09], [2.45, 0.53, 4.35], [2.1, 5.59, 1.08], [10.1, 10.38, 4.72], [8.53, 4.55, 9.85], [9.24, 5.9, 0.98], [4.94, 11.07, 8.49], [0.29, 9.85, 10.49], [10.14, 7.21, 8.55]], "Si": [[2.96, 2.33, 7.74], [8.36, 4.74, 0.3], [5.84, 9.6, 4.85], [10.07, 10.32, 9.83], [4.46, 2.06, 1.11], [1.59, 6.98, 1.78], [1.76, 9.4, 6.46], [2.5, 5.44, 3.96], [9.05, 8.23, 7.86], [0.61, 7.3, 8.29], [9.38, 4.3, 6.63], [8.62, 10.41, 3.9], [7.01, 3.51, 1.78], [9.18, 0.29, 7.93], [1.39, 4.83, 6.71], [10.91, 4.08, 4.31], [3.55, 4.95, 1.45], [5.89, 3.12, 7.25], [3.7, 0.14, 3.4], [6.21, 7.41, 8.99], [8.13, 7.74, 4.82], [1.7, 9.03, 10.56], [3.24, 8.48, 3.86], [4.01, 9.71, 8.69], [6.4, 1.1, 4.82], [6.77, 5.77, 6.54], [2.94, 0.62, 10.36], [9.68, 6.26, 2.55], [6.11, 0.15, 7.4], [9.22, 1.84, 5.19]]}}, "density": {"method": "The volume that VASP's r²SCAN+rVV10 gave after the learned potential's quench.", "known_error": "It was 4% from the measured density (root mean square) in 45 oxide glasses and dense films.", "g_per_cm3": 2.29}, "thermal_conductivity": {"method": "Calculated by the harmonic theory of Allen and Feldman, in r²SCAN+rVV10 without spin, by our plane-wave PAW DFT code. That relaxed the cell's atoms again at its volume, to 0.003 eV/Å, and found its force constants by perturbation theory, at 500 eV and Γ. They were interpolated to 4×4×4 wavevectors, with the long-ranged forces of the Born charges. A mode's diffusivity sums its couplings to the others by the heat flux, and we gave that sum's delta function a Gaussian's standard deviation of 1.6 meV, which is four spacings of the lower half of the modes. The modes have Bose–Einstein statistics, and the structure is frozen at every temperature. Anharmonicity, the long free paths of sound waves, any electrons' heat and a film's interfaces are left out.", "known_error": "It usually reads low, and it failed its check on films. For about 55 bulk oxide glasses at room temperature, it gave a median 0.8 of the measured value, and 0.65 to 1.1 for eight in ten. About a quarter of those were measured as diffusivities, which we multiplied by our own heat capacities. For 19 oxide and nitride films the median was 0.8 too, but that range was 0.5 to 1.6, and it predicted the changes between one laboratory's films no better than assuming none. In–Zn and In–Ga–Zn oxides read 0.45 to 0.75, and no oxide of Hf or Zr could be checked. Other temperatures are nearly unchecked, and the cold values can be much lower still, as Si₃N₄'s was at 100 K.", "at_300_k_w_per_m_k": 0.913, "along_x_y_and_z_at_300_k_w_per_m_k": [0.991, 0.857, 0.892], "by_temperature_w_per_m_k": {"100 K": 0.428, "150 K": 0.609, "200 K": 0.741, "250 K": 0.839, "300 K": 0.913, "400 K": 1.02, "500 K": 1.08, "600 K": 1.13}}, "dielectric_response": {"method": "Perturbation theory in r²SCAN+rVV10 by our DFT code, on a shifted 2×2×2 mesh, with the ions' part from the harmonic modes at Γ. One soft mode can dominate that part in a cell.", "known_error": "These weren't themselves checked against measurements. In 356 oxide cells both constants were a median 2% above those of a method in VASP, whose static constant erred by about 25% against measured oxides. That one was 1.6 to 1.8 times too high for five of nine films with much La or Zr, and only 0.4 to 0.6 of the four highest measured constants, those of Nb₂O₅, SrTa₂O₆, LaLuO₃ and a bismuth borate.", "electronic_dielectric_constant": 2.54, "static_dielectric_constant": 4.6, "mean_born_charges_e": {"B": 2.03, "N": -2.02, "O": -1.71, "Si": 3.24}}, "notes_on_the_results": {"caution": ["In this cell, as last relaxed in r²SCAN+rVV10 by our DFT code, boron has only two neighbours within 2 Å at 3 of 8 sites. The learned potential's fast quench often leaves such atoms, which a real glass needn't have. In r²SCAN+rVV10, cells with them typically have a harmonic mode at 1,800 to 2,100 cm⁻¹, which cells without them lack."]}, "run_times": ["r²SCAN+rVV10 relaxation, perturbation theory with a field and Allen–Feldman sums in our DFT code (101 atoms): 417 s on 16 vCPUs (AMD EPYC)."]}